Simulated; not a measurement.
{"formula": "ZnSnSbAs", "space_group": "Cc", "property": "point defect", "of": {"defect": "O on As's site"}, "method": {"name": "r²SCAN+rVV10 supercell at one k-point, searched from several starting structures in PBEsol, corrected for its size, and set against HSE06's band edges", "program": "VASP 6.6.1, with our DFT code for the band edges and the permittivity, and pydefect 0.10.1 for the correction"}, "notes": ["Charges from +1 to −1 were calculated, in a supercell of 48 atoms whose images lie 11.3 Å apart. There, at one mean-value k-point, away from Γ, VASP relaxed twelve defect structures with PBEsol, and then, with r²SCAN+rVV10, the best at each charge that the defect held. A relaxation stops, often at its first step in the second functional, once it is predicted to gain under 4 meV more in the first or 8 meV in the second, and that gain is counted. One that runs out of steps may have up to 50 meV left. The size correction (after Kumagai and Oba) uses a static permittivity of 14.4 to 17.0 by axis, from our DFT code's perturbation theory with r²SCAN. That functional gives this crystal a direct gap of only 0.19 eV, so the permittivity is a rough one, from a coarse k-mesh that avoids the points of high symmetry.", "O₂ is taken as no richer than at 1000 K and 1 bar, and all else is at 0 K.", "The remaining notes are on the crystal's structure and ground state.", "The ground state's two gaps alone don't show whether spin–orbit coupling has inverted the bands.", "With spin–orbit coupling a gap in r²SCAN+rVV10 is usually too narrow, unless the bands are inverted, so it needn't be nearer the real one than the gap without."], "caution": "The crystal's structure or ground state is in some doubt; see the notes after the results.", "values": {"host_band_gap_eV": 0.51, "stable_charges": [1, 0, -1], "transition_levels": [{"charges": "+1/0", "above_valence_band_eV": 0.09, "below_conduction_band_eV": 0.43}, {"charges": "0/-1", "above_valence_band_eV": 0.09, "below_conduction_band_eV": 0.43}], "formation_energy_with_fermi_level_at_valence_band_top_eV": {"+1": 1.9, "0": 1.99, "-1": 2.08}, "formation_energy_with_fermi_level_in_mid_gap_eV": 1.82, "growth_for_these_energies": {"favours_the_defect": "most", "chemical_potentials_from_elements_at_0_K_eV": {"O": -3.02, "As": -0.33}, "in_equilibrium_with": ["the phases into which the crystal would decompose, in its place", "solid ZnSnAs₂ from the Materials Project", "solid ZnSnSb₂ from the Materials Project", "solid ZnO from the Materials Project", "solid SnSb from the Materials Project"]}, "unpaired_electrons": {"+1": 0, "0": 1, "-1": 0}}, "structure": {"cell": {"a": 8.575, "b": 8.574, "c": 7.418, "beta": 125.18}, "sites": [["Zn", "4a", 0, 0.1393, 0], ["Sn", "4a", 0.025, 0.3851, 0.5], ["Sb", "4a", 0.1249, 0.1114, 0.7507], ["As", "4a", 0.1498, 0.3632, 0.2494]], "relaxed_in": "r²SCAN+rVV10", "starting_structure": "a calculated one from the Open Quantum Materials Database"}, "ground_state": {"method": "r²SCAN+rVV10", "program": "our DFT code", "energy_above_hull_meV_per_atom": 12, "magnetic_order": "none"}, "notes_on_the_results": {"notes": ["Aligned by the mean electrostatic potential, HSE06's valence-band top lies 0.14 eV below r²SCAN+rVV10's, and its conduction-band bottom 0.19 eV above r²SCAN+rVV10's, whose gap is 0.17 eV with the supercell's settings. These values leave out spin–orbit coupling, which narrows the ground state's gap by 0.11 eV. Unless it is said below, a deep level stays put while those edges move, so its depth changes by that edge's shift.", "At a charge of +1, it has 1 Zn at 2.06 Å and 2 Sn at 2.16 Å, where As had 2 Zn at 2.46 Å and 2 Sn at 2.63 Å (of which 1 Zn is now 3.54 Å away), and lies 0.6 Å off the site. At a charge of 0, with one unpaired electron and 34% of the atoms' spin on one Sn, it has 2 Zn at 2.05 Å and 1 Sn at 2.10 Å, where As had 2 Zn at 2.46 Å and 2 Sn at 2.63 Å (of which 1 Sn is now 2.88 Å away), and lies 0.5 Å off the site. At a charge of −1, it has 2 Zn at 1.99 to 2.04 Å and 1 Sn at 2.07 Å, where As had 2 Zn at 2.46 Å and 2 Sn at 2.63 Å (of which 1 Sn is now 3.07 Å away), and lies 0.8 Å off the site.", "These energies put the crystal 12 meV per atom above its competing phases of other formulas, which is within the functional's error, so it is taken as level with them, which narrows the chemical potentials' range or fixes them.", "The level (+1/0) lies inside r²SCAN's own valence band, and would leave the gap if it moved with that edge to HSE06's. The level (+1/0) lies so near the valence-band top that the charge +1 may not be stable. The charge 0 is stable by only 0.01 eV, which is within this method's error, so it may not be stable at all. Only the nearest neighbours are listed, so longer bonds may be left out.", "The remaining notes are on the crystal's structure and ground state.", "In r²SCAN+rVV10, a gap as narrow as this crystal's is often half the real one, or less."], "on_the_method": {"known_error": "Twenty donors' levels were 0.15 eV from measured ones on average, but the seven deeper than 0.1 eV were 0.4 off and the worst 1.4; formation energies were 0.5 eV off for Schottky and Frenkel pairs, nearly all in halides, and a like calculation of neutral oxygen vacancies was 0.8 eV off."}}, "run_times": {"this_property": ["Our DFT code, r²SCAN single point, 2 runs (8 atoms): 11 s (45 k-points) and 29 s (180 k-points) on 4 vCPUs (AMD EPYC).", "Our DFT code, r²SCAN single point with band energies (8 atoms, 5×5×5 k-mesh, bands at 194 k-points): 17 s on 16 vCPUs (AMD EPYC).", "Our DFT code, r²SCAN single point with band energies, 2 runs (8 atoms, 5×5×5 k-mesh): 19 s (bands at 5 k-points) and 26 s (bands at 20 k-points) on 4 vCPUs (AMD EPYC).", "Our DFT code, HSE06 single point with band energies, 2 runs (8 atoms, 75 k-points): 2.2 min (bands at 3 k-points) and 3.0 min (bands at 5 k-points) on 16 vCPUs (AMD EPYC).", "Our DFT code, r²SCAN single point with band energies (8 atoms, 75 k-points, bands at 4 k-points): 13 s on 4 vCPUs (AMD EPYC).", "Our DFT code, r²SCAN DFPT permittivity and Born charges with their ground state (8 atoms, 36 k-points): 1.9 min on 16 vCPUs (AMD EPYC).", "Our DFT code, r²SCAN DFPT Γ-point phonons with their ground state (8 atoms, 36 k-points): 28 s on 16 vCPUs (AMD EPYC).", "pydefect, finite-size charge corrections, 10 runs: 2 s each on 4 vCPUs (AMD EPYC), summing to 20 s.", "Its runs, timed or not, include those on the perfect crystal, and any on an element, but not those behind its hull of competing phases."]}}